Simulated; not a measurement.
{"formula": "BaLa4Ti4O15", "space_group": "P3c1", "property": "band gap under pressure", "method": {"name": "r²SCAN, from cells of slightly less and more volume with the shape and atoms relaxed, at 0 K", "program": "dft", "known_error": "In our tests of r²SCAN on nine mostly stiff crystals without moments, the gap's dE/d ln V was on average 1.0 eV from the measured one and its dE/dP 7 meV per GPa, though a soft crystal's error per GPa can be many times that."}, "notes": ["The remaining notes are on the crystal's structure and ground state.", "In a wide-gap oxide of Ti, V, Nb, Ta, Mo or W, the gap in r²SCAN is typically 0 to 15% below the measured edge of absorption, by our tests."], "caution": "Some of these results are doubtful; see the notes after them.", "structure": {"cell": {"a": 5.579, "c": 22.579}, "sites": [["Ba", "2a", 0, 0, 0.0006], ["La", "2a", 0, 0, 0.1833], ["La", "2b", "1/3", "2/3", 0.0716], ["La", "2b", "1/3", "2/3", 0.3979], ["La", "2c", "2/3", "1/3", 0.291], ["Ti", "2a", 0, 0, 0.3419], ["Ti", "2b", "1/3", "2/3", 0.2384], ["Ti", "2c", "2/3", "1/3", 0.1341], ["Ti", "2c", "2/3", "1/3", 0.4482], ["O", "6d", 0.0055, 0.4792, 0.4839], ["O", "6d", 0.11, 0.334, 0.2903], ["O", "6d", 0.3344, 0.0894, 0.0994], ["O", "6d", 0.336, 0.1177, 0.8852], ["O", "6d", 0.4406, 0.0026, 0.6957]], "relaxed_in": "r²SCAN", "starting_structure": "a calculated one from the Materials Project"}, "values": {"gap_slope_with_pressure_meV_per_GPa": 0.8, "gap_slope_with_log_volume_eV": -0.12, "least_direct_gap_slope_with_log_volume_eV": -0.19, "hydrostatic_bulk_modulus_GPa": 149}, "ground_state": {"method": "r²SCAN", "program": "dft", "energy_above_hull_meV_per_atom": 11, "band_gap_eV": 3.4, "magnetic_order": "none"}, "notes_on_the_results": {"notes": ["With 2% less and more volume (steps of 0.02 in ln V), and the shape and atoms relaxed, the pressure changes by +3.12 and −2.84 GPa, which is a bulk modulus of 149 GPa. Each 1% of volume changes a by 0.26% and c by 0.48%.", "The r²SCAN gap changes by 0 meV when squeezed and by −5 meV when stretched, so dE/d ln V is −0.12 eV and dE/dP is 0.8 meV per GPa. The two sides differ, so that slope is rough.", "The least direct gap changes by +2 meV when squeezed and by −6 meV when stretched, so its dE/d ln V is −0.19 eV and its dE/dP is 1.3 meV per GPa. The two sides differ, so that slope is rough.", "A slope of under 1 eV in the volume is within the method's error, so even its sign is unsure."]}, "run_times": {"this_property": ["r²SCAN relaxation in a fixed cell, 5 runs (48 atoms, 98 k-points): from 72 s (4 steps) to 2.6 min (7 steps) on 16 vCPUs (Intel Xeon), summing to 9.0 min.", "r²SCAN single point with band energies, 3 runs (48 atoms, 16 k-points, bands at 15 k-points): 14 to 36 s each on 16 vCPUs, summing to 66 s.", "Together these used 2.7 vCPU-hours."]}}